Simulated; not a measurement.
{"formula": "AgZnAlF6", "space_group": "P-31c", "property": "doping limits", "method": {"name": "r²SCAN supercells of the charged native defects, at one k-point, corrected for their size, and set against HSE06's band edges", "program": "VASP 6.6.1, with our DFT code for the band edges and the permittivity, and pydefect 0.10.1 for the correction", "known_error": "Where two crystals' limits differed by 0.75 eV or more, the one with the lower value had reached the higher measured carrier density in 26 of 26 p-type pairs, mostly against three oxides, and 36 of 47 n-type ones, and in wide gaps the limits can be too hopeful by 0.7 eV or more."}, "notes": ["The limits are from vacancies of Ag, Zn, Al and F; the vacancy of a whole AlF₆ ion; interstitial Ag, Zn, Al and F; the antisites F on Ag, F on Zn, F on Al, Ag on F, Zn on F, Zn on Ag, Al on F, Al on Ag, Al on Zn, Ag on Zn, Ag on Al and Zn on Al. Net charges are in brackets, with any spin. With its electrons paired, each is taken at its usual charges, or, if it has none, at growing charges of both signs, up to one that is too great for it, and beyond 4 only as far as its ions' full charges lead. Unpaired electrons are tried where one of those states has a level for them. A listed state needn't be the defect's stable one anywhere in the gap, and at a high charge may include carriers that the host traps beside it. No molecular ion was calculated as an interstitial. The supercell has 72 atoms, and its images lie 10.2 Å apart. There, at one mean-value k-point, away from Γ, VASP relaxed 86 defect structures with PBEsol, and then, with r²SCAN, each defect's best at each charge that it held. A relaxation stops, often at its first step in the second functional, once it is predicted to gain under 4 meV more in the first or 8 meV in the second, and that gain is counted. One that runs out of steps may have up to 50 meV left. The size correction (after Kumagai and Oba) uses a static permittivity of 5.9 to 6.0 by axis.", "A limit is the Fermi level at which the first of these native defects costs nothing, and says nothing of whether a dopant dissolves or is shallow. The growth may be as rich in F as the element is at 0 K, and isn't limited by the hot gas.", "The remaining notes are on the crystal's structure and ground state.", "r²SCAN puts Cu's and Ag's filled d levels too high, so such a compound's gap is typically 1 to 2 eV too narrow, and can close."], "values": {"host_band_gap_eV": 4.65, "p_type_limit_above_valence_band_eV": null, "n_type_limit_below_conduction_band_eV": null, "growth_for_these_limits": "the best for each doping", "are_only_lower_bounds": true}, "structure": {"cell": {"a": 5.159, "c": 10.248}, "sites": [["Ag", "2b", 0, 0, 0], ["Zn", "2c", "1/3", "2/3", 0.25], ["Al", "2d", "2/3", "1/3", 0.25], ["F", "12i", 0.0313, 0.3894, 0.6501]], "relaxed_in": "r²SCAN", "starting_structure": "a calculated one from the Alexandria database"}, "ground_state": {"method": "r²SCAN", "program": "our DFT code", "energy_above_hull_meV_per_atom": 32, "magnetic_order": "none"}, "notes_on_the_results": {"notes": ["Aligned by the mean electrostatic potential, HSE06's valence-band top lies 1.14 eV below r²SCAN's, and its conduction-band bottom 0.56 eV above r²SCAN's, whose gap is 2.94 eV with the supercell's settings. HSE06 can make a gap this wide too narrow, and both limits too hopeful. In our tests the limits were up to 0.7 eV too hopeful in main-group oxides and nitrides, and the gaps fell shortest in salts, while those of titanates and a tantalate were about right. The chemical potentials are bounded by the crystal's competing phases, calculated in our DFT code with r²SCAN at 0 K. Any lower form of its own formula is ignored. These energies put the crystal 32 meV per atom above its competing phases of other formulas, so it is taken as level with them, which narrows the chemical potentials' range or fixes them.", "p-type limit: not settled, since a calculation gave no energy for interstitial F (+), which might pin first. The structures that did settle put it at −0.16 eV or more, counted from the valence-band top into the gap. Only with the Fermi level at that value would Al on Zn (+) cost nothing. This is with chemical potentials, counted from the elements at 0 K, of −0.89 eV for Ag, −4.68 eV for Zn, −10.84 eV for Al and −1.55 eV for F, in equilibrium with solid AlF₃ from the Materials Project, solid ZnF₂ from the Materials Project, solid Ag₂AlF₅ from Alexandria and solid AgF₂ from the Materials Project. The limit depends on how stable solid Ag₂AlF₅ really is, for which only a predicted structure was used.", "In that growth, with the Fermi level at the valence-band top, the formation energies, in the order in which the donors would pin it, are 0.16 eV for Al on Zn (+), 0.21 eV for interstitial Ag (+), 0.61 eV for Zn on Ag (+), 1.29 eV for interstitial Zn (2+), 1.60 eV for Ag on F (2+), 0.88 eV for the F vacancy (+), 3.50 eV for interstitial Al (3+), 3.60 eV for Zn on F (3+), 4.73 eV for the AlF₆ vacancy (3+), 6.67 eV for Al on F (4+), 3.50 eV for Al on Ag (2+), 6.52 eV for Al on F (3+, spin 1/2), 5.02 eV for Zn on F (2+, spin 1/2), 6.65 eV for the AlF₆ vacancy (2+, spin 1/2), 3.40 eV for Ag on F (+, spin 1/2), 4.09 eV for interstitial Zn (+, spin 1/2), 8.28 eV for Al on F (2+) and 5.95 eV for Zn on F (+). Where a defect costs more at a greater charge, by these energies it never takes that charge with the Fermi level in the gap. For F on Zn (+) and a lower form of Al on Ag (2+) there is only a rough estimate from PBEsol, by which each would pin the Fermi level later. Al on Zn (+) has 6 F at 1.84 Å, where Zn had 6 F at 2.03 Å.", "n-type limit: not settled, since a calculation gave no energy for the F vacancy (−), which might pin first. The structures that did settle put it at 2.16 eV or more, counted from the conduction-band bottom into the gap. With the Fermi level at that value, Zn on Al (−) costs nothing. This is with chemical potentials, counted from the elements at 0 K, of −0.10 eV for Ag, −3.10 eV for Zn, −8.47 eV for Al and −2.34 eV for F, in equilibrium with solid AlF₃ from the Materials Project, solid ZnF₂ from the Materials Project, solid Ag₂AlF₅ from Alexandria and solid Ag₂F from the Materials Project. The limit depends on how stable solid Ag₂AlF₅ really is, for which only a predicted structure was used.", "In that growth, with the Fermi level at the conduction-band bottom, the formation energies, in the order in which the acceptors would pin it, are −2.16 eV for Zn on Al (−), −2.05 eV for the Ag vacancy (−), −1.60 eV for Ag on Zn (−), −3.19 eV for the Zn vacancy (2−), −4.33 eV for F on Zn (3−), −1.40 eV for interstitial F (−), −2.62 eV for Ag on Al (2−), −3.25 eV for the Al vacancy (3−), −2.02 eV for F on Zn (2−, spin 1/2), −1.85 eV for the Al vacancy (2−, spin 1/2), −0.83 eV for Ag on Al (−, spin 1/2), 0.49 eV for F on Ag (2−), 3.41 eV for F on Al (2−) and 7.24 eV for Zn on F (−). For a lower form of F on Ag (2−), F on Ag (4−), F on Al (4−), a lower form of Zn on F (−), Zn on F (3−), Al on F (2−) and Al on F (4−) there is only a rough estimate from PBEsol, by which each would pin the Fermi level later. Zn on Al (−) has 6 F at 2.02 Å, where Al had 6 F at 1.81 Å.", "F on Ag (2+), F on Zn (3+), F on Zn (2+), F on Al (2+), the Zn vacancy (−) and F on Al (3−) are left out, since each doesn't hold that charge here, and takes electrons from the valence band or from distant atoms. Ag on F (2−) and Ag on F (−) are left out, since each doesn't hold that charge here, and gives electrons to the conduction band or to distant atoms. F on Ag (+), F on Al (+), Ag on F (4+), F on Ag (−) and F on Zn (−) are left out, since each gave no energy, so a limit may in truth lie deeper in the gap. Whether a defect holds a charge was tested only in PBEsol or r²SCAN, so a state that is left out might be held with the Fermi level between r²SCAN's band edge and HSE06's. One of the runs for each of F on Ag (2+), F on Zn (3+), F on Al (2+), Zn on F (3+), Al on F (4+) and F on Al (2−) gave no usable energy, so a cheaper form may have been missed. A hole or an electron in a wide orbital that is made of a band's own states is taken to move with that band's edge from r²SCAN to HSE06. The formation energies above include that change, which is 2.29 eV for F on Al (2−)."]}, "run_times": {"this_property": ["Our DFT code, r²SCAN single point, 2 runs (18 atoms): 7 s (48 k-points) and 13 s (196 k-points) on 4 vCPUs (AMD EPYC).", "Our DFT code, HSE06 single point with band energies (18 atoms, 32 k-points, bands at 2 k-points): 34 s on 16 vCPUs (Intel Xeon).", "Our DFT code, r²SCAN single point with band energies (18 atoms, 108 k-points, bands at 4 k-points): 12 s on 4 vCPUs (AMD EPYC).", "Our DFT code, r²SCAN DFPT Γ-point phonons, permittivity and Born charges with their ground state (18 atoms, 48 k-points, further k-points of its own for the field's response): 45 s on 16 vCPUs (AMD EPYC).", "pydefect, finite-size charge corrections, 101 runs: 2 to 3 s each on 4 vCPUs (AMD EPYC), summing to 4.1 min.", "Our DFT code, r²SCAN DFPT permittivity and Born charges with their ground state (18 atoms, 48 k-points, further k-points of its own for the field's response): 20 s on 16 vCPUs (AMD EPYC).", "Our DFT code, RPA@r²SCAN dielectric matrix at one q-point with its ground state (18 atoms, 4 k-points, 986 empty bands, 150 eV screening cutoff): 27 s on 16 vCPUs (Intel Xeon).", "Our DFT code, DD-RSH-CAM single point (18 atoms, 32 k-points): 49 s on 16 vCPUs (Intel Xeon).", "Our DFT code, DD-RSH-CAM's screened stand-in single point with band energies (18 atoms, 32 k-points, bands at 2 k-points): 57 s on 16 vCPUs (Intel Xeon).", "Its runs, timed or not, include those on the perfect crystal, and any on an element, but not those behind its hull of competing phases."]}}